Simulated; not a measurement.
{"formula": "Mn5SiP2", "space_group": "Immm", "property": "Bader charges", "method": {"name": "r²SCAN, with Bader's analysis of the density", "program": "our DFT code", "known_error": "In our tests on over 100 crystals, our DFT code's and VASP's mean charges of an element differed by 0.01 e in the median, and by about 0.3 e at most, in perchlorates, where our DFT code's match a calculation with all the electrons."}, "notes": ["Sites are numbered by element in the order of the structure's list, and are given only where an element's atoms differ by 0.05 e or more.", "A Bader charge is not an oxidation state: in a salt it's usually smaller, and in an alloy it also counts how the atoms share the space.", "Our own script averages the atoms' charges, and gives any maximum of the density on a bond between two like atoms of a non-metal or metalloid to those atoms.", "Electrons between the atoms, as in an electride, count as an atom's unless the density has a maximum there.", "The remaining notes are on the crystal's structure and ground state.", "A non-collinear magnetic order, of which none was calculated, may be lower.", "r²SCAN can give a metal moments that are too large, or that the real one lacks, and can choose the wrong order.", "r²SCAN's large moments on Mn made several metals' volumes over 5% too large in our tests."], "caution": "The crystal's structure or ground state is in some doubt; see the notes after the results.", "structure": {"cell": {"a": 3.441, "b": 5.571, "c": 11.343}, "sites": [["Mn", "2a", 0, 0, 0], ["Mn", "8l", 0, 0.2408, 0.3729], ["Si", "2d", 0.5, 0, 0.5], ["P", "4i", 0, 0, 0.2041]], "relaxed_in": "r²SCAN", "starting_structure": "a calculated one from the Alexandria database"}, "values": {"mean_charges_e": {"Mn": 0.57, "Si": -0.63, "P": -1.12}, "charges_of_unlike_sites_e": {"Mn1": 0.37, "Mn2": 0.62}, "mean_basin_volumes_Å3": {"Mn": 11.2, "Si": 17.7, "P": 17.5}}, "ground_state": {"method": "r²SCAN", "program": "our DFT code", "energy_above_hull_meV_per_atom": 104, "magnetic_order": "ferrimagnetic", "kind_of_order_is_decided_in_this_method": false}, "notes_on_the_results": {"notes": ["The remaining notes are on the crystal's structure and ground state.", "The magnetic order is undecided, since the runs disagree on how the lowest states rank.", "In its magnetic order, a distortion strains the crystal by up to 0.2% and shifts atoms by up to 0.03 Å, which is averaged out in the structure that is given."]}, "run_times": {"this_property": ["Our DFT code, r²SCAN single point with Bader charges (8 atoms, 972 k-points, spin-polarised): 80 s on 16 vCPUs (Intel Xeon)."]}}